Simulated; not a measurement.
{"property": "capture of carriers at a defect's level", "host": "4H-SiC", "formula": "SiC", "space_group": "P6_3mc", "defect": "B on a site of C next to Mg on a site of Si", "symbol": "B_C–Mg_Si", "level": "(+1/0)", "lies_on": "the hexagonal site of Si and the quasi-cubic site of C", "method": "Every value is calculated by DFT, and not measured, in our plane-wave PAW DFT code. Each is under its method's name: the screened hybrid HSE06; DD-r²SCAN, which is r²SCAN with a share of 1/ε∞ = 0.151 of unscreened exact exchange; the middle-range hybrid HISS; or plain r²SCAN, whose gap is too narrow. The cell has 160 sites, on r²SCAN's lattice, with a shifted 2×2×2 k-mesh and smooth cutoffs centred on 390 eV (HSE06, DD-r²SCAN, HISS and r²SCAN). Each charge's start came from a search of many sites, shapes and spins in r²SCAN and HSE06, on an earlier build. HSE06 relaxed those starts. To find two states that a downhill path joins, one charge's structure is then given the other charge and relaxed. Each method relaxed both states at those spins, and followed each along the line through the minima, with closed shells kept unpolarised. Lower electronic states were searched for at both minima's structures, and not at the other points. The points take a looser SCF tolerance than the default, which moved a test's energy by under 0.2 meV. Where the carrier leaves its orbital on the defect, the difference of the two curves is extended as a straight line. Levels have Kumagai and Oba's correction (Phys. Rev. B 89, 195205), and count from that method's own band edges. The ions beyond the cell are added, as a second vibration that a point charge displaces, to the relaxation energies, Huang–Rhys factors, light, barriers and cross-sections. Cross-sections follow Alkauskas, Yan and Van de Walle (Phys. Rev. B 90, 075202), on each method's anharmonic curves. All take HSE06's electron–phonon coupling with the bands within 26 meV of the edge, uncorrected for the cell's charge, and a point charge's Sommerfeld factor at HSE06's harmonic mean mass. That analysis is by our own code. There is no spin–orbit coupling, dispersion term, vibrational entropy or narrowing of the gap by vibrations.", "lab_check": {"result": "This kind missed most of the marks that were set before it was compared with measurements. Only its levels passed. The figures are HSE06's, mostly for Si, Ge and GaN, and no gate oxide or silicon nitride was checked.", "levels": "Passed in HSE06 and DD-r²SCAN, and missed in the other two. 55 of 57 were found, and missed by 0.13 eV on average (10% of the gap), and by up to 0.67. DD-r²SCAN's missed by 0.13, HISS's by 0.18 and r²SCAN's by 0.28. Differences within a host missed by 0.14 eV, which is 90% of their mean size, though those over 0.2 eV had the right sign in 93% of pairs. The only three in oxides (Ga₂O₃ and ZnO) were all about 0.4 eV too shallow (34 to 71% of their depth). HSE06's gaps of GaN and AlN are 8% too narrow, and the other hybrids' 5 to 16% too wide. Oxides' gaps may be further off.", "relaxation_energies": "Missed. 20 were too large by 0.17 eV on average (53% of the measured mean), as an offset and not a factor, and the other hybrids' were larger still. In GaN about 0.07 eV of that comes from how the measured ones are defined. Changes within a host were good to 28%, and those over 0.1 eV had the right sign in 96% of pairs. Ten phonon energies were 37% too low, largely as they leave out the ions beyond the cell.", "light": "Missed. All 16 energies were too low, by 0.45 eV on average (17%; DD-r²SCAN's missed by 12% and HISS's by 11%) and by up to 1.3 in ZnO, though changes over 0.2 eV within a host all had the right sign. Ten widths in GaN were within 11% on average, but their order was unreliable.", "cross_sections": "Missed badly. 30 of 44 got a value. The 16 that release under three times their relaxation energy were off by a median factor of 10, and by up to 10⁵. The other 14 were off by a median factor of about 6,000, and by up to 10¹⁰ or more, nearly all too low, as were all 7 at attractive centres.", "barriers": "Missed. The cross-sections' own had a value for only 11, which missed by 0.02 eV on average, or as much as their size. Of the 16 classical barriers on the curves, 8 were under 0.1 eV, and the rest were 0.12 to 2.3 eV. So a high barrier or a small cross-section here doesn't show that the real capture is slow."}, "known_error": "A random sample, of 69 levels of 25 defects, was repeated in HSE06 in a cell about twice as large, at one k-point. In gaps over 2 eV the levels moved by 0.3% of the gap on average, the relaxation energies by 1.5% of their mean and the barriers by 5% of theirs. In narrower gaps those were 1.3%, 7% and 27%, the last mostly in a few cases. Cross-sections typically moved under twofold, but at worst by over 10⁵ (in Ge). By the later, fuller set of those repeats, about one in nine distances between the minima, and one in seven Huang–Rhys factors, moved by 10% or more. Searching 26 crossings in all coordinates changed their barriers by about 20% of their mean, and lowered 5 by over 0.1 eV. In a small cell, VASP's HSE06 repeated 172 sums of the two relaxation energies to 0.3% of their mean in the wider gaps, and to 0.5% in the narrower. In one more it ended in another electronic state, and was 55% higher. A barrier that rests on an extended curve is rough. Searching 61 defects again, with three times the random moves, found a lower state at 7 of their 183 stable charges (4%).", "definitions": "Q is the mass-weighted distance along the straight line from the higher charge's minimum (x = 0) to the lower's (x = 1). A charge's relaxation energy is its energy at the other's structure above its own minimum. Its phonon energy is from the cell's curvature along Q about that minimum, and its Huang–Rhys factor counts the phonons in its relaxation. A barrier on the curves is the least classical energy at which the two states meet, with the carrier at its band's edge. Tunnelling or a crossing off the line can make a real activation energy far lower, and a repulsive centre's field adds to it. Marcus's is (released − λ)²/4λ, for the mean relaxation energy λ, where the two are within twofold. A capture is inverted if it releases more than the final charge's relaxation energy. Light's energies are vertical ones, between the level and that band's edge. They're given where they lie in the gap and both charges keep the carrier on the defect, and don't show that it glows. A width is at half height, for a Gaussian. It takes one vibration along the line for all those in the cell, and so is narrower than they would give wherever soft and stiff ones both take part. A cross-section is for direct capture by many phonons alone, into one final structure, and is the coefficient over √(3kT/m), with the density-of-states mass. It leaves out capture through excited or hydrogen-like states, other vibrations, Auger capture and light, so a real one can be far larger. The carrier is taken to be in its band, though many oxides trap holes by themselves. A host's atom between the sites, with an empty site beside it, has sometimes just swung aside by about 1 Å, with its bonds whole. A small v is a vacancy.", "notes_with_values_in_HSE06_unless_they_name_another_method": ["Some of these results are doubtful; see the notes after them."], "band_gap_eV": {"HSE06": 3.14, "DD-r²SCAN": 3.5, "HISS": 3.68, "r²SCAN": 2.61}, "level_above_valence_band_eV": {"HSE06": 0.27, "DD-r²SCAN": 0.4, "HISS": 0.44, "r²SCAN": 0.03}, "distance_between_the_minima_u½Å": {"HSE06": 0.76, "DD-r²SCAN": 0.77, "HISS": 0.88, "r²SCAN": 0.58}, "longest_move_of_an_atom_Å": {"HSE06": 0.06, "DD-r²SCAN": 0.06, "HISS": 0.07, "r²SCAN": 0.04}, "part_of_each_relaxation_energy_from_ions_beyond_the_cell_eV": 0.09, "states": [{"charge": 1, "net_spin_μB": 2, "structure_in_HSE06": "One B lies 0.42 Å from a 4-fold site of C, with 3 Si at 1.93 Å and 1 Mg at 2.25 Å. One Mg lies on a 4-fold site of Si, with 3 C at 2.12 Å and 1 B at 2.25 Å. Those two atoms are 2.25 Å apart.", "relaxation_energy_eV": {"HSE06": 0.28, "DD-r²SCAN": 0.29, "HISS": 0.36, "r²SCAN": 0.19}, "phonon_energy_meV": {"HSE06": 53, "DD-r²SCAN": 52, "HISS": 53, "r²SCAN": 51}, "Huang_Rhys_factor": {"HSE06": 4.3, "DD-r²SCAN": 4.5, "HISS": 5.9, "r²SCAN": 2.7}}, {"charge": 0, "net_spin_μB": 1, "structure_in_HSE06": "One B lies 0.41 Å from a 4-fold site of C, with 3 Si at 1.93 Å and 1 Mg at 2.29 Å. One Mg lies on a 4-fold site of Si, with 3 C at 2.05 to 2.15 Å and 1 B at 2.29 Å. Those two atoms are 2.29 Å apart.", "relaxation_energy_eV": {"HSE06": 0.32, "DD-r²SCAN": 0.34, "HISS": 0.44, "r²SCAN": 0.22}, "phonon_energy_meV": {"HSE06": 60, "DD-r²SCAN": 61, "HISS": 63, "r²SCAN": 60}, "Huang_Rhys_factor": {"HSE06": 4.6, "DD-r²SCAN": 4.9, "HISS": 6.3, "r²SCAN": 3.0}}], "electron_capture": {"reaction": "B_C–Mg_Si(+1) + e⁻ → B_C–Mg_Si(0)", "centre": "attractive", "energy_released_eV": {"HSE06": 2.87, "DD-r²SCAN": 3.1, "HISS": 3.24, "r²SCAN": 2.58}, "barrier_rests_on_an_extended_curve_in": "HSE06, DD-r²SCAN, HISS and r²SCAN", "barrier_on_the_curves_eV": {"HSE06": "over 2.5", "DD-r²SCAN": "over 2.5", "HISS": "over 2.5", "r²SCAN": "over 2.5"}, "Marcus's_barrier_eV": {"HSE06": "over 2.5", "DD-r²SCAN": "over 2.5", "HISS": "over 2.5", "r²SCAN": "over 2.5"}, "emitted_light_eV": {"HSE06": 2.55, "DD-r²SCAN": 2.76, "HISS": 2.8, "r²SCAN": 2.35}, "its_width_at_0_K_eV": {"HSE06": 0.35, "DD-r²SCAN": 0.38, "HISS": 0.43, "r²SCAN": 0.31}, "absorbed_light_that_frees_the_carrier_eV": {"DD-r²SCAN": 3.39, "HISS": 3.61}, "doubts_on_the_cross_section": "In HSE06 the capture releases over three times its relaxation energy, where one vibration gives far too little, and other routes usually take over. An attractive centre often captures much faster through its hydrogen-like states.", "direct_multiphonon_cross_section_at_300_K_cm²": {"HSE06": "under 1e-24", "DD-r²SCAN": "under 1e-24", "HISS": "under 1e-24", "r²SCAN": "under 1e-24"}, "in_HSE06": {"coupling_eV_per_u½Å": 0.01, "coupling_taken_at": "B_C–Mg_Si(0)", "Sommerfeld_factor_at_300_K": 9.5}}, "hole_capture": {"reaction": "B_C–Mg_Si(0) + h⁺ → B_C–Mg_Si(+1)", "centre": "neutral", "energy_released_eV": {"HSE06": 0.27, "DD-r²SCAN": 0.4, "HISS": 0.44, "r²SCAN": 0.03}, "barrier_rests_on_an_extended_curve_in": "DD-r²SCAN and HISS", "barrier_on_the_curves_eV": {"HSE06": 0.0, "DD-r²SCAN": 0.01, "HISS": 0.0, "r²SCAN": 0.04}, "Marcus's_barrier_eV": {"HSE06": 0.0, "DD-r²SCAN": 0.01, "HISS": 0.0, "r²SCAN": 0.04}, "emitted_light_eV": {"DD-r²SCAN": 0.11, "HISS": 0.08}, "absorbed_light_that_frees_the_carrier_eV": {"HSE06": 0.59, "DD-r²SCAN": 0.74, "HISS": 0.88, "r²SCAN": 0.25}, "direct_multiphonon_cross_section_at_300_K_cm²": {"HSE06": 5.6e-15, "DD-r²SCAN": 4.8e-15, "HISS": 6.3e-15, "r²SCAN": 1e-15}, "its_range_among_the_hybrids_in_decades": 0.1, "in_HSE06": {"coupling_eV_per_u½Å": 0.044, "coupling_taken_at": "B_C–Mg_Si(+1)", "Sommerfeld_factor_at_300_K": 1.0, "coefficient_at_300_K_cm³_per_s": 5.1e-08, "cross_section_cm²": {"150 K": 8.2e-15, "450 K": 4.3e-15}, "its_activation_energy_near_300_K_eV": -0.02}}, "agreement_between_methods": {"the_level_lies": {"in the gap's lower half": "HSE06, DD-r²SCAN, HISS and r²SCAN"}, "the_lower_barrier_on_the_curves_is": {"the hole's": "HSE06, DD-r²SCAN, HISS and r²SCAN"}, "the_electron's_capture_is": {"inverted": "HSE06, DD-r²SCAN, HISS and r²SCAN"}, "the_hole's_capture_is": {"not inverted": "HSE06 and r²SCAN", "inverted": "DD-r²SCAN and HISS"}, "range_of_λ_among_the_hybrids_as_percent_of_its_mean": 30}, "atoms_in_HSE06": {"orbital_that_takes_the_carrier": "By Löwdin's projections at x = 0.5 and one k-point, which can make like atoms differ, it has 30% on C3 (mostly p) and 28% on C1 (mostly p), and 8% on the half of the atoms that is furthest from the defect.", "bonds_and_near_distances_that_change_most_Å_from_+1_to_0": ["C3–Mg1 2.124 → 2.053", "C1–Mg1 2.119 → 2.056", "B1–Mg1 2.250 → 2.290", "C1–Si5 1.867 → 1.827", "Si4–C3 1.860 → 1.824", "C3–Si7 1.864 → 1.829"], "columns": "atom | place at x = 0, in Å from the defect's middle | move to x = 1, in Å | moments at x = 0 and 1, in μB | Bader charges likewise", "nearest_atoms": ["B1 | 0.00 -1.06 -0.37 | 0.00 0.02 0.00 | 0.01 0.01 | -2.15 -2.15", "Mg1 | 0.00 1.06 0.37 | 0.00 0.05 0.03 | 0.11 0.06 | 1.59 1.60", "Si1 | 1.66 -1.58 0.47 | -0.01 0.01 0.01 | 0.01 0.00 | 2.73 2.73", "Si2 | -1.66 -1.59 0.47 | 0.01 0.01 0.00 | 0.01 0.00 | 2.73 2.73", "Si3 | 0.00 -0.63 -2.26 | -0.01 0.01 0.01 | 0.00 0.00 | 2.75 2.75", "C1 | -1.72 2.09 -0.31 | 0.04 -0.03 -0.01 | 0.34 0.06 | -2.54 -2.81", "C2 | 1.72 2.09 -0.31 | 0.03 0.02 -0.02 | 0.35 0.41 | -2.54 -2.47", "C3 | 0.00 1.10 2.50 | 0.02 -0.01 -0.04 | 0.34 0.05 | -2.54 -2.82", "Si4 | 0.00 -0.71 2.94 | 0.01 0.04 0.01 | 0.03 0.01 | 2.86 2.87", "Si5 | -1.56 2.01 -2.17 | -0.02 0.01 0.03 | 0.03 0.00 | 2.87 2.88", "Si6 | -1.56 2.01 2.94 | 0.04 -0.03 -0.01 | 0.03 0.01 | 2.87 2.87", "Si7 | 1.56 2.01 2.94 | -0.03 -0.03 0.01 | 0.03 0.00 | 2.87 2.87"]}, "curves_in_HSE06": {"columns": "x | Q in u½Å | the cell's energy in eV above its own minimum, of B_C–Mg_Si(+1) | of B_C–Mg_Si(0). Brackets mark a point that the curve leaves out, as one charge's electrons are changing their state there or before it, and a dash one that wasn't obtained.", "points": ["-3.73 | -2.83 | 2.603 | –", "-2.75 | -2.08 | 1.405 | –", "-1.79 | -1.36 | 0.597 | –", "-0.86 | -0.65 | 0.138 | (0.491)", "0.00 | 0.00 | 0.000 | 0.231", "0.25 | 0.19 | 0.012 | 0.133", "0.50 | 0.38 | 0.048 | 0.060", "0.75 | 0.57 | 0.107 | 0.015", "1.00 | 0.76 | 0.189 | 0.000", "1.76 | 1.34 | (0.562) | 0.146", "2.54 | 1.93 | (1.094) | 0.608", "3.32 | 2.52 | – | 1.405", "4.14 | 3.14 | – | 2.603"]}, "host_crystal": {"primitive_cell_Å": ["3.0779 0.0000 0.0000", "-1.5390 2.6655 0.0000", "0.0000 0.0000 10.0772"], "supercell_matrix": [[0, 4, 0], [2, -1, -1], [-5, -2, 0]], "nearest_image_Å": 12.3, "means_over_directions_in_r²SCAN": {"optical_permittivity": 6.64, "static_permittivity": 10.0, "mean_longitudinal_optical_phonon_meV": 121}, "masses_of_one_band_and_valley_in_HSE06": {"electron": {"density_of_states": 0.35, "harmonic_mean": 0.34}, "hole": {"density_of_states": 1.6, "harmonic_mean": 0.68}}}, "notes_on_the_results": {"notes_with_values_in_HSE06_unless_they_name_another_method": ["This B_C–Mg_Si(+1) lies 0.33 eV above the lowest that was found at that charge, which lies on the quasi-cubic site of C and the quasi-cubic site of Si. The level between the two charges' lowest states, which needs a change of site, is at 0.60 eV from the valence band's edge.", "B_C–Mg_Si(+1) is never the lowest charge (a negative U), by at least 0.17 eV: +3 and -1 are equal at 0.71 eV from the valence band's edge, though their lowest states and its own aren't all on one kind of site.", "B_C–Mg_Si(0) is never the lowest charge (a negative U), by at least 0.06 eV: +3 and -1 are equal at 0.71 eV from the valence band's edge, though their lowest states and its own aren't all on one kind of site."]}, "run_times": ["HSE06 relaxation and search for lower electronic states in our DFT code, 4 runs (160 atoms): 23 to 44 s each on one H100.", "HSE06 in our DFT code: both charges' relaxations, the points of both curves, and the searches for lower electronic states (160 atoms): 197 s on one H100.", "HSE06 relaxation of the perfect supercell, and band edges in the primitive cell, in our DFT code (160 atoms): 12 s on one H200.", "HSE06 electron–phonon couplings with the band edges in our DFT code (160 atoms): 132 s on one H100.", "DD-r²SCAN in our DFT code: both charges' relaxations, the points of both curves, and the searches for lower electronic states (160 atoms): 289 s on one H100.", "DD-r²SCAN relaxation of the perfect supercell, and band edges in the primitive cell, in our DFT code (160 atoms): 15 s on one H100.", "HISS in our DFT code: both charges' relaxations, the points of both curves, and the searches for lower electronic states (160 atoms): 304 s on one H100.", "HISS relaxation of the perfect supercell, and band edges in the primitive cell, in our DFT code (160 atoms): 33 s on one H200.", "r²SCAN in our DFT code: both charges' relaxations, the points of both curves, and the searches for lower electronic states (160 atoms): 1,073 s on 32 vCPUs (AMD EPYC 9755).", "r²SCAN relaxation of the perfect supercell, and band edges in the primitive cell, in our DFT code (160 atoms): 17 s on 32 vCPUs (AMD EPYC)."]}